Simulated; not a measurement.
{"formula": "Ho2Ge2O7", "space_group": "P4_12_12", "property": "electric field gradients and quadrupole couplings", "method": {"name": "r²SCAN", "program": "our DFT code", "known_error": "In our tests on 74 crystals, 83 quadrupole couplings of various elements lay typically 10% from the measured ones, and within 25% four times in five, though small ones can be far off."}, "notes": ["The gradients are for atoms at rest. Vzz is the tensor's principal value of largest size. A coupling is the size of eQVzz/h, for the isotope's tabulated quadrupole moment Q (Stone, IAEA, INDC(NDS)-0833, 2021). A site's number counts its element's sites in the structure's order.", "Any hyperfine field from the 4f moments of Ho is left out.", "The remaining notes are on the crystal's structure and ground state.", "A real form can lie above another if it is made at high pressure or temperature. DFT can also misrank two forms, as r²SCAN puts rutile above anatase, and hcp Co above bcc.", "Ho is calculated as trivalent, with its 4f electrons held in the core, so their moment and levels are left out. Its PAW file is pslibrary's, regenerated with an added f projector that was set by agreement with VASP.", "The gap in r²SCAN is usually too narrow, but the 4f levels that are left out, above all Pr's and Tb's, can really lie inside a wide gap, and make the real one narrower still."], "caution": "Some of these results are doubtful; see the notes after them.", "structure": {"cell": {"a": 6.778, "c": 12.351}, "sites": [["Ho", "8b", 0.1259, 0.3538, 0.1146], ["Ge", "8b", 0.1001, 0.1518, 0.631], ["O", "4a", 0.804, 0.804, 0], ["O", "8b", 0.0329, 0.0774, 0.8726], ["O", "8b", 0.0639, 0.6622, 0.1788], ["O", "8b", 0.1431, 0.3176, 0.2945]], "relaxed_in": "r²SCAN", "starting_structure": "a calculated one from the Materials Project"}, "values": {"sites": {"Ho": {"Vzz_1e21_V_per_m2": null}, "Ge": {"Vzz_1e21_V_per_m2": -8.31, "asymmetry": 0.5, "isotope": "73Ge", "quadrupole_coupling_size_MHz": 39.4, "highest_NQR_line_MHz": 6.43}, "O1": {"Vzz_1e21_V_per_m2": 11.9, "asymmetry": 0.31, "Vzz_axis": "at 23° to its shortest bond (to Ge)", "isotope": "17O", "quadrupole_coupling_size_MHz": 7.39, "highest_NQR_line_MHz": 2.17}, "O2": {"Vzz_1e21_V_per_m2": 9.02, "asymmetry": 0.17, "Vzz_axis": "at right angles to c (towards a neighbouring Ge)", "isotope": "17O", "quadrupole_coupling_size_MHz": 5.58, "highest_NQR_line_MHz": 1.67}, "O3": {"Vzz_1e21_V_per_m2": 7.81, "asymmetry": 0.04, "Vzz_axis": "towards a neighbouring Ge", "isotope": "17O", "quadrupole_coupling_size_MHz": 4.83, "highest_NQR_line_MHz": 1.45}, "O4": {"Vzz_1e21_V_per_m2": 9.64, "asymmetry": 0.15, "Vzz_axis": "towards a neighbouring Ge", "isotope": "17O", "quadrupole_coupling_size_MHz": 5.97, "highest_NQR_line_MHz": 1.78}}}, "ground_state": {"method": "r²SCAN", "program": "our DFT code", "energy_above_hull_meV_per_atom": 12, "magnetic_order_without_4f_moments": "none"}, "notes_on_the_results": {"notes": ["In 10²¹ V/m², Vzz comes out as +14.2 (asymmetry 0.89) at Ho. That isn't given as a value, since the 4f electrons are frozen as a round shell, which leaves out their own gradient.", "By Löwdin's projections, O1's p orbital along the axis of Vzz holds 1.49 electrons, and the two across it 1.80 each on average; O2's p orbital along the axis of Vzz holds 1.54 electrons, and the two across it 1.76 each on average; O4's p orbital along the axis of Vzz holds 1.53 electrons, and the two across it 1.76 each on average. These counts move charge from anions to cations, so they compare only between sites with like neighbours, and to about 0.03 electron. In our tests such counts followed large changes of a gradient, but not always those of about 10%.", "Where the asymmetry is near 1, Vzz's sign and axis say little.", "The remaining notes are on the crystal's structure and ground state.", "The crystal lies 12 meV per atom above another structure of this formula, one from the Materials Project in space group Fd-3m."]}, "run_times": {"this_property": ["Our DFT code, r²SCAN single point with electric field gradients (44 atoms, 64 k-points): 13 s on 16 vCPUs (AMD EPYC).", "Our DFT code, r²SCAN single point (44 atoms, 64 k-points): 33 s on 16 vCPUs (AMD EPYC).", "Together these used 12 vCPU-minutes."]}}